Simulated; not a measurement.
{"formula": "Mn2Si", "space_group": "P6_3/mmc", "property": "magnetocrystalline anisotropy and orbital moments", "method": {"name": "r²SCAN with spin–orbit coupling, in the projected form, by second variation, summed by tetrahedra", "program": "dft", "known_error": "On 20 ferromagnetic metals in our tests, given their measured structures and orders, it had the measured easy direction for 16 and the anisotropy constant within a factor of two for 10, but another order can reverse its sign. r²SCAN has no unique form for spins that can tilt. On 60 random magnets with small cells, in the DFT code but with smearing, older PAW data and coarser k-meshes, the spin–orbit part in its multicollinear form, which we trust less, differed from the projected form's by a median of 21%, and had the other sign for 6. In the projected form, second variation came within 10% of self-consistent runs for 56 of the 58 of those that had both."}, "notes": ["The anisotropy field is 2K/M, the magnetic hardness is √(K/μ₀M²), and the bound on the energy product is for a coercivity as large as that field.", "The anisotropy is for 0 K, and includes the dipolar energy. We haven't tested the orbital moments against measurements.", "An element's sites are numbered as they come in the structure.", "The remaining notes are on the crystal's structure and ground state.", "r²SCAN can give a metal moments that are too large, or that the real one lacks, and can choose the wrong order.", "r²SCAN's large moments on Mn made several metals' volumes over 5% too large in our tests."], "caution": "The crystal's structure or ground state is in some doubt; see the notes after the results.", "values": {"anisotropy_constant_MJ_per_m3": 1.46, "anisotropy_energy_meV_per_magnetic_atom": 0.17, "easy_axis": "c", "direction_is_clear_of_the_k_point_error": true, "anisotropy_field_T": 2.0, "magnetic_hardness_parameter": 0.73, "bound_on_the_energy_product_kJ_per_m3": 683, "spin_magnetisation_T": 1.85, "orbital_moments_μB": {"spins along c": {"Mn1": 0.013, "Mn2": 0.024}, "spins along a": {"Mn1": 0.01, "Mn2": 0.013}}}, "structure": {"cell": {"a": 4.122, "c": 5.15}, "sites": [["Mn", "2a", 0, 0, 0], ["Mn", "2c", "1/3", "2/3", 0.25], ["Si", "2d", "1/3", "2/3", 0.75]], "relaxed_in": "r²SCAN", "starting_structure": "a calculated one from the Alexandria database"}, "ground_state": {"method": "r²SCAN", "program": "dft", "energy_above_hull_meV_per_atom": 90, "magnetic_order": "ferromagnetic"}, "notes_on_the_results": {"notes": ["Spin–orbit coupling is added to the collinear state by second variation. In r²SCAN the spin moments within atomic spheres are Mn1 3.22, Mn2 2.81, Si −0.13 μB.", "The easy axis is c. Spins at right angles to it, along a, cost 0.173 meV per magnetic atom more, so K = 1.46 MJ/m³, to within about 0.02 from the k-points and how they are summed.", "In meV per magnetic atom, the energy along a less that along c is made of +0.160 from spin–orbit coupling in second variation with smearing, −0.001 from removing the smearing and +0.014 from the dipolar fields between the atoms (without a sample's shape). Half the change in each element's spin–orbit energy is Mn +0.157, Si +0.001. That splits what two elements cause together equally between them, and would add up to the first part if second order were exact.", "Orbital moments are means over a site's atoms, projected on orthogonalised (Löwdin) atomic orbitals, in second variation, and positive where parallel to the atom's spin.", "The dipolar part is summed over the spin density of the run without spin–orbit coupling. It leaves out each atom's field on itself, taking an atom to be all the points that lie nearest to it. With touching spheres as the atoms, it would be +0.015 meV per magnetic atom, in place of +0.014.", "In its projected form, r²SCAN sees the spin density only along the direction that is being tested, so a tilt of the spins away from that direction has no exchange field.", "The finest k-mesh has 4,536 points. The directions' energies are summed on it by tetrahedra, which have no smearing but converge more slowly with the k-mesh. The density, the spin and orbital moments and the elements' shares have a Gaussian smearing of 0.1 eV. The PAW data and the cutoff, of 528 eV, are the defaults of the DFT code.", "The remaining notes are on the crystal's structure and ground state.", "Another structure of this formula, one built by analogy with a form of Ni₂Si, in space group Pnma, lies 12 meV per atom below the crystal."]}, "run_times": {"this_property": ["r²SCAN single point (6 atoms, 567 k-points, spin-polarised): 9 s on 4 vCPUs (Intel Xeon).", "NumPy and SciPy, dipolar sum over the spin density: 2 s on 4 vCPUs (Intel Xeon).", "r²SCAN single point with force-theorem magnetic anisotropy, continued from the converged state (6 atoms, 567 k-points, 4,536-point k-mesh for the non-self-consistent bands, spin-polarised): 64 s on 4 vCPUs (Intel Xeon).", "Together these used 5.0 vCPU-minutes."]}}